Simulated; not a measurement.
{"material": "amorphous Ge₀.₇B₀.₃O₁.₈₅ on Si", "family": "amorphous insulators on silicon, germanium and other cubic channels", "design": {"channel": "Si", "host": "Ge", "guest": "B", "share": 0.3, "nitrogen": 0}, "what": "one cell of amorphous Ge₀.₇B₀.₃O₁.₈₅", "formula": "B12Ge28O74", "method": "Quenched from the melt with the learned potential PET-MAD, which also gave the vibrations, and relaxed with its cell in r²SCAN (our DFT code). The gap with vibrations is from one snapshot, so its difference from the gap at rest is noisy. A gap is at Γ. It passes over one filled level for every 20 anions, and up to as many empty ones that are spread over fewer than ten atoms. The optical permittivity is from r²SCAN in VASP.", "check_against_measurements": {"summary": "This method failed its check, against internal photoemission from one group on 12 channels and photoemission from seven groups on silicon. Between channels, a change in the insulator's conduction edge over the channel's valence edge was 0.68 eV off (root mean square), where 0.5 was allowed and predicting no change gives 0.70. A change of insulator was 0.69 eV off for electrons, against 0.64, and 0.87 for holes, against 0.92. Without silica, both were about twice as far off as predicting no change. Against internal photoemission, the conduction edges of insulators other than silica lay 0.5 eV too low on silicon, on average, and 0.5 eV too high on germanium. Barriers for holes were 0.7 eV too high on average, and Al₂O₃'s and HfO₂'s on silicon 0.9 to 2.3 eV too high. Nine of the alloy channels weren't compared, SiGe among them. The channel's gap, which the barrier for electrons subtracts, is unchecked, as are the density, the permittivity and the bonds.", "properties": {}}, "caveats": ["By our own rule, a cell is partly crystallised if its cations' strongest Bragg peak is over half a perfect crystal's. Glassy ones have 0.15 to 0.4 of it, and some lie between.", "The hybrid's gaps of these glasses can miss those of real films by about 2 eV either way. Silica's is 9.9 eV against a measured 8.9 (Afanas'ev and Stesmans, 2000)."], "quench_ps": 14.7, "partly_crystallised": false, "density_g_cm3": 3.038, "optical_permittivity_zz": 2.368, "gap_ev": {"r2scan": 4.406, "hse06": 5.655, "dielectric_dependent_pbe0": 8.31, "dielectric_dependent_pbe0_with_vibrations": 7.978}, "cations": {"B": {"anions_around": 3.0, "median_bond_angstrom": 1.37}, "Ge": {"anions_around": 4.0, "median_bond_angstrom": 1.747}}, "largest_force_left_ev_angstrom": 0.048, "structure_from_learned_potential": {"lattice_angstrom": [[12.148, 0.0, 0.0], [0.0, 12.148, 0.0], [0.0, 0.0, 12.148]], "sites_fractional": [["B", 0.799, 0.9153, 0.0206], ["O", 0.5581, 0.9246, 0.504], ["O", 0.858, 0.9124, 0.9234], ["O", 0.5401, 0.482, 0.9671], ["O", 0.3391, 0.7027, 0.6113], ["O", 0.2919, 0.8743, 0.771], ["B", 0.8519, 0.8402, 0.837], ["B", 0.9124, 0.5785, 0.5358], ["O", 0.5233, 0.2953, 0.7465], ["Ge", 0.7362, 0.6852, 0.4258], ["O", 0.9216, 0.2111, 0.9531], ["O", 0.8858, 0.317, 0.5269], ["Ge", 0.4144, 0.4334, 0.0076], ["Ge", 0.3814, 0.9775, 0.8208], ["O", 0.4291, 0.1869, 0.9301], ["O", 0.8888, 0.8669, 0.7332], ["O", 0.6885, 0.8959, 0.0244], ["Ge", 0.9654, 0.7084, 0.3673], ["O", 0.2466, 0.4988, 0.6404], ["O", 0.6911, 0.2023, 0.4635], ["Ge", 0.063, 0.7003, 0.1257], ["B", 0.1159, 0.067, 0.5361], ["O", 0.9047, 0.094, 0.737], ["O", 0.0898, 0.3354, 0.6205], ["B", 0.7184, 0.1526, 0.365], ["Ge", 0.5661, 0.845, 0.9697], ["O", 0.9823, 0.8175, 0.4606], ["O", 0.8074, 0.738, 0.8539], ["O", 0.1481, 0.2726, 0.9728], ["O", 0.9898, 0.5959, 0.4549], ["O", 0.6963, 0.9788, 0.6893], ["O", 0.8772, 0.9564, 0.3088], ["O", 0.3517, 0.3836, 0.8884], ["O", 0.6781, 0.3897, 0.6073], ["Ge", 0.3633, 0.5631, 0.5902], ["Ge", 0.613, 0.8769, 0.6299], ["O", 0.3945, 0.0824, 0.7148], ["O", 0.8501, 0.9437, 0.1164], ["O", 0.5784, 0.7346, 0.8794], ["Ge", 0.9547, 0.3799, 0.6367], ["Ge", 0.3984, 0.2672, 0.8133], ["O", 0.8617, 0.4076, 0.1789], ["Ge", 0.0577, 0.1707, 0.9252], ["O", 0.3248, 0.9334, 0.5456], ["O", 0.4754, 0.3392, 0.509], ["O", 0.6031, 0.6346, 0.4192], ["Ge", 0.6745, 0.4801, 0.9291], ["B", 0.2293, 0.5462, 0.0527], ["O", 0.3717, 0.093, 0.0933], ["O", 0.4624, 0.2607, 0.332], ["B", 0.3643, 0.11, 0.9828], ["Ge", 0.4788, 0.8292, 0.2169], ["Ge", 0.3425, 0.0756, 0.5762], ["Ge", 0.9526, 0.955, 0.4325], ["O", 0.3791, 0.5552, 0.4481], ["Ge", 0.747, 0.3322, 0.4963], ["O", 0.8539, 0.0043, 0.5259], ["O", 0.3404, 0.5509, 0.0408], ["Ge", 0.1968, 0.3802, 0.7051], ["Ge", 0.4979, 0.3605, 0.2333], ["B", 0.9171, 0.9645, 0.2033], ["O", 0.4895, 0.7918, 0.0789], ["Ge", 0.7553, 0.3455, 0.2518], ["O", 0.4803, 0.5121, 0.6581], ["O", 0.4296, 0.1472, 0.4874], ["O", 0.9444, 0.6247, 0.1043], ["O", 0.9421, 0.5219, 0.6287], ["O", 0.6091, 0.8467, 0.2762], ["O", 0.1858, 0.633, 0.1076], ["O", 0.8924, 0.331, 0.7545], ["O", 0.4919, 0.5016, 0.2601], ["O", 0.0743, 0.0339, 0.4366], ["O", 0.0261, 0.9911, 0.1949], ["O", 0.2978, 0.0444, 0.9189], ["O", 0.4132, 0.3416, 0.1187], ["O", 0.0784, 0.0401, 0.9756], ["Ge", 0.6855, 0.6907, 0.7934], ["O", 0.241, 0.9463, 0.1319], ["O", 0.1361, 0.4138, 0.8314], ["Ge", 0.8394, 0.9856, 0.6677], ["Ge", 0.537, 0.3818, 0.6323], ["O", 0.7289, 0.3466, 0.9188], ["O", 0.8051, 0.6132, 0.5305], ["O", 0.1673, 0.4584, 0.0201], ["O", 0.4963, 0.9549, 0.9069], ["O", 0.7382, 0.8272, 0.4605], ["O", 0.7819, 0.2067, 0.2873], ["O", 0.6789, 0.0511, 0.3407], ["O", 0.212, 0.1249, 0.5422], ["O", 0.7419, 0.5522, 0.0346], ["O", 0.6642, 0.7437, 0.6599], ["O", 0.2959, 0.275, 0.71], ["B", 0.016, 0.0987, 0.7172], ["Ge", 0.6498, 0.9215, 0.391], ["O", 0.7353, 0.4152, 0.378], ["O", 0.0557, 0.0412, 0.6285], ["O", 0.084, 0.1566, 0.7839], ["O", 0.6312, 0.3408, 0.1802], ["Ge", 0.3566, 0.8363, 0.647], ["O", 0.4873, 0.8718, 0.7017], ["Ge", 0.8702, 0.3318, 0.8943], ["B", 0.1546, 0.3816, 0.9388], ["Ge", 0.4761, 0.6063, 0.3552], ["B", 0.3386, 0.9992, 0.1482], ["O", 0.6892, 0.5475, 0.8013], ["O", 0.4185, 0.7224, 0.2927], ["O", 0.4102, 0.9551, 0.2241], ["O", 0.8306, 0.6849, 0.3149], ["B", 0.4554, 0.2484, 0.4449], ["O", 0.0602, 0.7364, 0.2651], ["O", 0.9356, 0.4435, 0.9597], ["Ge", 0.8727, 0.5069, 0.073], ["Ge", 0.107, 0.9517, 0.0826], ["O", 0.0669, 0.8185, 0.0438]]}, "structure_after_r2scan": {"lattice_angstrom": [[12.485, -0.325, -0.179], [-0.325, 12.112, 0.52], [-0.179, 0.52, 12.13]], "sites_fractional": [["B", 0.8005, 0.9277, 0.0076], ["O", 0.5615, 0.8897, 0.4838], ["O", 0.8658, 0.9179, 0.9194], ["O", 0.5477, 0.4859, 0.983], ["O", 0.3625, 0.6987, 0.5999], ["O", 0.3081, 0.8438, 0.7744], ["B", 0.8522, 0.8465, 0.8372], ["B", 0.9157, 0.5883, 0.5434], ["O", 0.5059, 0.2857, 0.7551], ["Ge", 0.7499, 0.6882, 0.4143], ["O", 0.9124, 0.1976, 0.9643], ["O", 0.8739, 0.3289, 0.5448], ["Ge", 0.4179, 0.4387, 0.0109], ["Ge", 0.374, 0.9635, 0.8229], ["O", 0.3917, 0.1756, 0.9281], ["O", 0.8866, 0.8746, 0.7314], ["O", 0.6923, 0.9098, 0.0004], ["Ge", 0.9751, 0.7133, 0.3588], ["O", 0.2475, 0.498, 0.6145], ["O", 0.6891, 0.1977, 0.4835], ["Ge", 0.0779, 0.6915, 0.1224], ["B", 0.1092, 0.0796, 0.5324], ["O", 0.8967, 0.1029, 0.718], ["O", 0.0753, 0.3421, 0.6319], ["B", 0.7176, 0.156, 0.3864], ["Ge", 0.5712, 0.8507, 0.9549], ["O", 0.9893, 0.8318, 0.4317], ["O", 0.8031, 0.7443, 0.8617], ["O", 0.1301, 0.2862, 0.9596], ["O", 0.9934, 0.6091, 0.4663], ["O", 0.6979, 0.9789, 0.6655], ["O", 0.8681, 0.991, 0.2945], ["O", 0.3595, 0.3937, 0.8898], ["O", 0.6689, 0.3808, 0.6183], ["Ge", 0.3716, 0.5598, 0.5803], ["Ge", 0.6119, 0.8721, 0.6197], ["O", 0.3694, 0.073, 0.7161], ["O", 0.843, 0.9639, 0.1038], ["O", 0.5814, 0.7384, 0.8759], ["Ge", 0.9474, 0.3869, 0.6515], ["Ge", 0.3825, 0.2764, 0.8203], ["O", 0.8689, 0.417, 0.2025], ["Ge", 0.045, 0.1728, 0.9311], ["O", 0.3146, 0.9268, 0.5473], ["O", 0.4732, 0.3305, 0.5119], ["O", 0.6188, 0.6344, 0.4076], ["Ge", 0.6758, 0.4746, 0.941], ["B", 0.2351, 0.5477, 0.049], ["O", 0.3383, 0.0833, 0.0962], ["O", 0.4779, 0.2565, 0.3381], ["B", 0.3394, 0.0877, 0.9845], ["Ge", 0.4885, 0.8303, 0.203], ["Ge", 0.3313, 0.0672, 0.5751], ["Ge", 0.9483, 0.9674, 0.4156], ["O", 0.3962, 0.5498, 0.442], ["Ge", 0.7381, 0.332, 0.5117], ["O", 0.8574, 0.0038, 0.5119], ["O", 0.3442, 0.5497, 0.0408], ["Ge", 0.1901, 0.3908, 0.7017], ["Ge", 0.5108, 0.3606, 0.2349], ["B", 0.9073, 0.9684, 0.1949], ["O", 0.4971, 0.7961, 0.0679], ["Ge", 0.7573, 0.3538, 0.2683], ["O", 0.4776, 0.4996, 0.6576], ["O", 0.4279, 0.1371, 0.4919], ["O", 0.9588, 0.622, 0.0889], ["O", 0.9415, 0.5297, 0.6418], ["O", 0.617, 0.865, 0.2539], ["O", 0.1972, 0.6315, 0.1028], ["O", 0.8943, 0.3314, 0.7744], ["O", 0.5058, 0.5, 0.2576], ["O", 0.0658, 0.0513, 0.433], ["O", 0.0142, 0.9491, 0.201], ["O", 0.2962, 0.9992, 0.931], ["O", 0.4212, 0.3397, 0.1245], ["O", 0.0965, 0.0625, 0.0105], ["Ge", 0.6848, 0.6935, 0.7987], ["O", 0.2271, 0.9286, 0.1691], ["O", 0.1464, 0.4426, 0.8219], ["Ge", 0.8378, 0.9903, 0.6528], ["Ge", 0.5306, 0.3724, 0.6354], ["O", 0.725, 0.3418, 0.9305], ["O", 0.8118, 0.6198, 0.5302], ["O", 0.168, 0.4653, 0.0129], ["O", 0.5016, 0.9589, 0.8877], ["O", 0.7534, 0.83, 0.4362], ["O", 0.7858, 0.2175, 0.3144], ["O", 0.6721, 0.0591, 0.3561], ["O", 0.2113, 0.1266, 0.5352], ["O", 0.7529, 0.5444, 0.0385], ["O", 0.6656, 0.7428, 0.6599], ["O", 0.2776, 0.282, 0.7215], ["B", 0.007, 0.1058, 0.7138], ["Ge", 0.6549, 0.9179, 0.3782], ["O", 0.7261, 0.4184, 0.3877], ["O", 0.0509, 0.0604, 0.6269], ["O", 0.07, 0.1468, 0.7952], ["O", 0.6403, 0.3463, 0.1862], ["Ge", 0.3651, 0.8274, 0.6458], ["O", 0.493, 0.8771, 0.688], ["Ge", 0.862, 0.3251, 0.9113], ["B", 0.1488, 0.3972, 0.9298], ["Ge", 0.4929, 0.6005, 0.3481], ["B", 0.3241, 0.9841, 0.1595], ["O", 0.686, 0.5495, 0.8107], ["O", 0.4348, 0.715, 0.2805], ["O", 0.4115, 0.9427, 0.2158], ["O", 0.8422, 0.6876, 0.3057], ["B", 0.4593, 0.2413, 0.4496], ["O", 0.0748, 0.7108, 0.2635], ["O", 0.934, 0.4303, 0.9767], ["Ge", 0.8805, 0.503, 0.079], ["Ge", 0.1056, 0.9428, 0.0963], ["O", 0.0776, 0.817, 0.0389]]}, "run_times": ["r²SCAN and HSE06 on the channel's crystal in our DFT code (8 atoms): 26 s on 16 vCPUs (Intel Xeon).", "melt, quench and vibrations of the glass with PET-MAD, 6 runs (114 atoms): 2,451 to 2,650 s each on 4 vCPUs (AMD EPYC).", "r²SCAN relaxation of the glass in our DFT code, 6 runs (114 atoms): 265 to 439 s each on 16 vCPUs (AMD EPYC, Intel Xeon).", "levels of the glass in our DFT code, once with HSE06 and twice with dielectric-dependent PBE0, 6 runs (114 atoms): 340 to 924 s each on 16 vCPUs (AMD EPYC, Intel Xeon).", "melt and quench of the insulator on the channel with PET-MAD, 10 runs (235 atoms): 533 to 1,844 s each on 16 vCPUs (AMD EPYC, Intel Xeon).", "r²SCAN relaxation of the stack in our DFT code, 10 runs (235 atoms): 141 to 675 s each on 16 vCPUs (AMD EPYC, Intel Xeon)."]}